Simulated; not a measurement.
{"formula": "C2H6TeI2", "space_group": "C2/c", "property": "spin–orbit splittings at the band edges", "method": {"name": "r²SCAN with spin–orbit coupling", "program": "dft", "known_error": "In our tests on 11 semiconductors with no atom heavier than tellurium, r²SCAN's split-off energies were typically 5% under the measured ones (in Carrier and Wei, arXiv:cond-mat/0403409), while its gaps are usually too narrow, and its spin splittings have had only one test against measurement (Sakano et al., arXiv:1205.3005)."}, "notes": ["The bands, and so the gap, were made self-consistent with spin–orbit coupling, with no atom moved.", "The crystal has an inversion, which with time reversal keeps every level twofold, so no band's spins are split.", "Coordinates of k are in the reciprocal axes of the conventional cell.", "The remaining notes are on the crystal's structure and ground state.", "With spin–orbit coupling a gap in r²SCAN+rVV10 is usually too narrow, so it needn't be nearer the real one than the gap without."], "caution": "The crystal's structure or ground state is in some doubt; see the notes after the results.", "values": {"r²SCAN_gap_without_the_coupling_eV": 1.86, "r²SCAN_gap_with_the_coupling_eV": 1.74, "valence_top_at": "zone-boundary point k = (0.5, 0.5, 0)", "conduction_bottom_at": "near k = (0.26, 0.98, 0.25)", "valence_spin_splitting_meV": 0, "valence_spin_splitting_coefficient_α_eV_Å": 0, "conduction_spin_splitting_meV": 0, "conduction_spin_splitting_coefficient_α_eV_Å": 0}, "structure": {"cell": {"a": 7.226, "b": 15.321, "c": 7.258, "beta": 96.48}, "sites": [["C", "8f", 0.1607, 0.1774, 0.1183], ["H", "8f", 0.0749, 0.2007, -0.0044], ["H", "8f", 0.1971, 0.2295, 0.2175], ["H", "8f", 0.2161, 0.3569, 0.9176], ["Te", "4e", 0, 0.0841, 0.25], ["I", "8f", 0.2069, 0.4094, 0.4345]], "relaxed_in": "r²SCAN+rVV10", "starting_structure": "a measured one from the Crystallography Open Database"}, "ground_state": {"method": "r²SCAN+rVV10", "program": "dft", "energy_above_hull_meV_per_atom": 57, "magnetic_order": "none"}, "notes_on_the_results": {"notes": ["Without the coupling, neither edge is a threefold level that lies clear of the other bands, so no split-off energy is given.", "The remaining notes are on the crystal's structure and ground state.", "In our tests on crystals of molecules, so narrow a gap in r²SCAN+rVV10 was typically 25 to 40% narrower than HSE06's, which may itself be too narrow."]}, "run_times": {"this_property": ["r²SCAN single point (22 atoms, 36 k-points): 13 s on 4 vCPUs (AMD EPYC).", "r²SCAN single point (22 atoms, 108 k-points): 9 s on 16 vCPUs (AMD EPYC).", "r²SCAN single point with band energies, 3 runs (22 atoms, 36 k-points): from 8 s (bands at 15 k-points) to 12 s (bands at 69 k-points) on 16 vCPUs (AMD EPYC), summing to 29 s.", "r²SCAN+SOC single point with band energies (22 atoms, 36 k-points, with a search for the band edges over many further k-points): 18 s on 16 vCPUs (AMD EPYC).", "Together these used 16 vCPU-minutes."]}}